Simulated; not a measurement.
{"formula": "Ag2Au3In", "space_group": "Pmmn", "property": "relaxed structure and formation energy", "method": {"name": "r²SCAN", "program": "dft", "known_error": "On alloys and other crystals with few anions or none in our tests, it missed measured formation enthalpies by 0.05 eV per atom and volumes by 1.5% on average. Its competing phases and elements may have used any of our builds. Put on one zero, their energies agreed within 0.13 meV per atom in nine of ten, but about one magnetic run in fifty ended in another state."}, "notes": ["A learned potential took the relaxation's first steps, and DFT finished it. No distortion of lower symmetry was looked for, except any that an order of spins or orbitals brings, so the crystal may be unstable against one.", "The values with spin–orbit coupling rest on a further run, with no atom moved. All the others leave it out.", "The hull is built from a list of measured and predicted phases of these elements, in the same method. Most of those were relaxed by a learned potential and then loosely by DFT, which in a few left the potential's cell as it was.", "In our tests the cohesive energies of 22 transition metals missed by 0.4 eV per atom on average, and a compound carries its elements' errors in proportion.", "The states at the Fermi level are averaged over about 0.1 eV.", "A label such as Au1 counts that element's sites, in the structure's order.", "The formation energy is relative to fcc Ag, fcc Au and tetragonal In."], "structure": {"origin_choice": 2, "cell": {"a": 4.816, "b": 8.74, "c": 5.136}, "sites": [["Ag", "4e", 0.25, 0.0835, 0.0963], ["Au", "2a", 0.25, 0.25, 0.601], ["Au", "4e", 0.25, 0.5819, 0.5928], ["In", "2b", 0.25, 0.75, 0.0904]], "relaxed_in": "r²SCAN", "before_relaxation": {"source": "a calculated one from the Alexandria database", "space_group": "Pmmn", "origin_choice": 2, "cell": {"a": 4.804, "b": 9.386, "c": 4.956}, "sites": [["Ag", "4e", 0.25, 0.0833, 0.0716], ["Au", "2a", 0.25, 0.25, 0.5705], ["Au", "4e", 0.25, 0.5816, 0.5724], ["In", "2b", 0.25, 0.75, 0.0687]]}}, "values": {"formation_energy_eV_per_atom": -0.098, "energy_above_hull_meV_per_atom": 48, "cohesive_energy_eV_per_atom": 3.17, "band_gap_eV": 0.0, "states_at_fermi_level_per_eV_per_atom": 0.28, "unenhanced_sommerfeld_coefficient_mJ_per_K2_per_mol_of_atoms": 0.66, "density_g_per_cm3": 14.16, "volume_Å3_per_atom": 18.01, "magnetic_order": "none", "formation_energy_with_spin_orbit_eV_per_atom": -0.098, "band_gap_with_spin_orbit_eV": 0.0, "states_at_fermi_level_with_spin_orbit_per_eV_per_atom": 0.28, "dimensions_of_bonding": 3, "is_polar": false, "nearest_neighbours_Å": {"Au–In": 2.88, "Ag–Au": 2.89}, "neighbours": {"Ag": "6 Au at 2.89 to 2.97 Å, 3 Ag (1 at 2.91 and 2 at 2.98 Å) and 3 In (1 at 2.91 and 2 at 2.97 Å) [anticuboctahedron]", "Au1": "2 In at 2.88 Å, 6 Au (2 at 2.90 and 4 at 2.99 Å) and 4 Ag (2 at 2.93 and 2 at 2.97 Å) [anticuboctahedron]", "Au2": "4 Ag (2 at 2.89, 1 at 2.93 and 1 at 2.96 Å), 6 Au at 2.90 to 2.99 Å and 2 In at 2.95 and 2.97 Å [anticuboctahedron]", "In": "6 Au (2 at 2.88, 2 at 2.95 and 2 at 2.97 Å) and 6 Ag (2 at 2.91 and 4 at 2.97 Å) [anticuboctahedron]"}, "lowest_mixture_of_other_formulas": [{"formula": "AgAu", "space_group": "P4/mmm", "share_of_atoms": 0.667, "formation_energy_eV_per_atom": -0.079, "structure_is_by_analogy": true}, {"formula": "AuIn", "space_group": "Cmcm", "share_of_atoms": 0.333, "formation_energy_eV_per_atom": -0.28, "structure_is_from": "our own calculations"}], "energy_above_that_mixture_meV_per_atom": 48}, "notes_on_the_results": {"notes": ["Another structure of this formula, one from Alexandria in space group P2/m, lies 6 meV per atom below the crystal. That structure has a formation energy of −0.104 eV per atom and 18.1 Å³ per atom, and is listed with 12 atoms in its primitive cell. On its own mesh of k-points, that structure's gap is zero in r²SCAN.", "No lower state came from starting with parallel spins."]}, "run_times": {"relaxation_and_ground_state": ["The learned potential PET-MAD, first guess at the structure, which DFT may not use (12 atoms): 12 s on 4 vCPUs (AMD EPYC).", "r²SCAN single point, 5 runs (12 atoms): from 17 s (150 k-points, light settings) to 44 s (392 k-points) on 4 vCPUs (Intel Xeon), summing to 2.4 min.", "r²SCAN relaxation, 2 runs (12 atoms): 16 s (180 k-points, 6 steps) and 16 s (392 k-points, 4 steps) on 16 vCPUs (Intel Xeon).", "r²SCAN single point with band energies (12 atoms, 192 k-points, bands at 180 k-points): 20 s on 16 vCPUs (Intel Xeon).", "r²SCAN single point with density of states (12 atoms, 108 k-points, 864-point k-mesh for the density of states): 16 s on 16 vCPUs (Intel Xeon).", "r²SCAN+SOC single point with density of states (12 atoms, 108 k-points, 864-point k-mesh for the density of states): 81 s on 16 vCPUs (Intel Xeon).", "Together these used 50 vCPU-minutes."]}}